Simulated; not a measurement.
{"material": "β-Al₀.₂₅Ga₁.₇₅O₃/β-Al₀.₂₅In₀.₂₅Ga₁.₅O₃ on β-Ga₂O₃(010)", "family": "junctions of β-Ga₂O₃'s alloys", "design": {"substrate": "beta-Ga2O3", "face": "010", "first": "beta-Al0.25Ga1.75O3", "second": "beta-Al0.25In0.25Ga1.5O3"}, "junction": "β-Al₀.₂₅Ga₁.₇₅O₃/β-Al₀.₂₅In₀.₂₅Ga₁.₅O₃ on β-Ga₂O₃(010)", "structure": "β-gallia", "substrate": "β-Ga₂O₃", "face": "(010)", "method": {"program": "dft", "version": "0.2.0 for most permittivities and relaxations of superlattices", "settings": "PAW at 520 eV. Each layer is relaxed in r²SCAN as a strained bulk crystal. Its band edges are those of a dielectric-dependent hybrid, which is PBE0 with its share of exact exchange set once to the inverse of the layer's electronic permittivity in r²SCAN. r²SCAN adds the shifts from a finer k-mesh and from spin–orbit coupling. The potentials at the atoms of an r²SCAN superlattice line up the two layers, whose middles are held while the interfaces relax, and the barriers are the mean of its two interfaces'."}, "check_against_measurements": {"summary": "The barrier for electrons was compared with 10 measured junctions of β-(Al,Ga)₂O₃ on β-Ga₂O₃ (Bhuiyan et al., 2020, 2021 and 2023; Wakabayashi et al., 2018), each a valence offset from photoemission plus measured gaps, with up to 52% Al, which was rounded to eighths. Its mean error was 0.07 eV in a value and 0.12 eV in a change between two junctions, but nine of the ten come from one laboratory and are uncertain by 0.15 to 0.2 eV, and four are on (100), which isn't offered here since its calculated value depends by up to 0.2 eV on where the alloy's cell is cut. The barrier for holes, on which the type of alignment rests, failed its check, and the face's effect, alloys with In or more Al, other substrates and the gaps are unchecked.", "properties": {"barrier for electrons": {"bar": "met", "least_change_taken_as_resolved": "0.2 eV"}}, "failed": {"barrier for holes": "an error in a change of 0.133 eV, against a bar of 0.06 and 0.125 for predicting no change"}}, "warnings": "An alloy is one small ordered cell, the interfaces are undoped, and the atoms don't vibrate. Whether a layer could be grown, or would relax its strain, separate or take another structure, is untested.", "definitions": "The barrier for electrons is the second layer's conduction edge less the first's, and that for holes is the first's valence edge less the second's. Of the four methods, the last is the result, and the only one that the check against measurements speaks of. The substrate only sets the lattice in the plane. Strain is positive under tension, against a lattice that in an alloy is interpolated linearly between calculated ones.", "barriers_from_the_first_layer_into_the_second_eV": {"r²SCAN": {"electrons": -0.212, "holes": 0.024}, "HSE06": {"electrons": -0.226, "holes": 0.018}, "dielectric-dependent hybrid": {"electrons": -0.233, "holes": 0.01}, "that hybrid with spin–orbit coupling": {"electrons": -0.233, "holes": 0.01}}, "calculated_alignment": "between straddling and staggered, as one barrier is under 0.1 eV", "layers": [{"material": "β-Al₀.₂₅Ga₁.₇₅O₃", "is_an_ordered_model_of_an_alloy": true, "strains_along_the_cell_vectors_in_the_plane_percent": [0.41, 0.46], "principal_strains_in_the_plane_percent": [0.41, 0.48], "strain_along_the_growth_percent": -0.43, "mean_bonds_A": {"Al–O": 1.945, "Ga–O": 1.997, "Ga–O in tetrahedra": 1.846}, "electronic_permittivity_r2scan": 3.67, "share_of_exact_exchange": 0.272, "orbitals_of_the_edges_r2scan": {"valence": {"O 2p": 0.985, "Ga 4p": 0.006, "Ga 3d": 0.006}, "conduction": {"O 2s": 0.312, "O 2p": 0.026, "Al 3s": 0.039, "Ga 4s": 0.607, "Ga 4p": 0.015}}, "gap_eV": {"r²SCAN": 3.154, "HSE06": 4.292, "dielectric-dependent hybrid": 5.239, "that hybrid with spin–orbit coupling": 5.24}, "structure_before_relaxing_A": {"symbols": ["O", "O", "O", "O", "O", "O", "O", "O", "O", "O", "O", "O", "Al", "Ga", "Ga", "Ga", "Ga", "Ga", "Ga", "Ga"], "cell": [[5.809, 0.0, 0.0], [-2.925066, 11.899769, 0.0], [0.0, 0.0, 3.014985]], "positions": [[0.156354, 1.963462, 0.0], [2.764431, 2.05866, 0.0], [0.04208, 5.902285, 0.0], [2.841854, 5.997484, 0.0], [0.119503, 9.841109, 0.0], [2.72758, 9.936307, 0.0], [4.304387, 0.047599, 1.507493], [1.582036, 3.891225, 1.507493], [4.190113, 3.986423, 1.507493], [-1.306179, 7.913346, 1.507493], [1.301898, 8.008545, 1.507493], [-1.420453, 11.85217, 1.507493], [2.990452, 4.045922, 0.0], [-0.106518, 7.853848, 0.0], [1.356015, 1.903963, 1.507493], [1.527919, 9.995806, 1.507493], [4.354899, 1.070979, 0.0], [-1.470965, 10.82879, 0.0], [-0.008432, 4.878905, 1.507493], [2.892366, 7.020864, 1.507493]]}, "structure_after_relaxing_A": {"symbols": ["O", "O", "O", "O", "O", "O", "O", "O", "O", "O", "O", "O", "Al", "Ga", "Ga", "Ga", "Ga", "Ga", "Ga", "Ga"], "cell": [[5.809, 0.0, 0.0], [-2.925066, 11.899769, 0.0], [0.0, 0.0, 3.009877]], "positions": [[0.160487, 1.993425, 0.0], [2.79136, 2.129432, 0.0], [0.03143, 5.880489, 0.0], [2.842587, 5.92308, 0.0], [0.115785, 9.829417, 0.0], [2.735962, 9.956781, 0.0], [4.311138, 0.058715, 1.504938], [1.615019, 3.909708, 1.504938], [4.132336, 4.01775, 1.504938], [-1.324289, 7.877501, 1.504938], [1.308981, 7.993755, 1.504938], [-1.411767, 11.883042, 1.504938], [2.973799, 4.062206, 0.0], [-0.103024, 7.811971, 0.0], [1.385064, 1.917858, 1.504938], [1.520453, 10.008525, 1.504938], [4.359147, 1.108296, 0.0], [-1.46156, 10.830242, 0.0], [-0.025392, 4.829126, 1.504938], [2.881826, 6.976373, 1.504938]]}}, {"material": "β-Al₀.₂₅In₀.₂₅Ga₁.₅O₃", "is_an_ordered_model_of_an_alloy": true, "strains_along_the_cell_vectors_in_the_plane_percent": [-0.5, -1.02], "principal_strains_in_the_plane_percent": [-1.34, -0.37], "strain_along_the_growth_percent": 0.46, "mean_bonds_A": {"In–O": 2.131, "Ga–O": 2.003, "Al–O": 1.948, "Ga–O in tetrahedra": 1.842}, "electronic_permittivity_r2scan": 3.69, "share_of_exact_exchange": 0.271, "orbitals_of_the_edges_r2scan": {"valence": {"O 2p": 0.985, "Ga 3d": 0.011}, "conduction": {"O 2s": 0.306, "O 2p": 0.038, "In 5s": 0.12, "Ga 4s": 0.487, "Ga 4p": 0.011, "Al 3s": 0.038}}, "gap_eV": {"r²SCAN": 2.966, "HSE06": 4.083, "dielectric-dependent hybrid": 5.015, "that hybrid with spin–orbit coupling": 5.016}, "structure_before_relaxing_A": {"symbols": ["O", "O", "O", "O", "O", "O", "O", "O", "O", "O", "O", "O", "In", "Ga", "Ga", "Al", "Ga", "Ga", "Ga", "Ga"], "cell": [[5.809, 0.0, 0.0], [-2.925066, 11.899769, 0.0], [0.0, 0.0, 3.08582]], "positions": [[0.156354, 1.963462, 0.0], [2.764431, 2.05866, 0.0], [0.04208, 5.902285, 0.0], [2.841854, 5.997484, 0.0], [0.119503, 9.841109, 0.0], [2.72758, 9.936307, 0.0], [4.304387, 0.047599, 1.54291], [1.582036, 3.891225, 1.54291], [4.190113, 3.986423, 1.54291], [-1.306179, 7.913346, 1.54291], [1.301898, 8.008545, 1.54291], [-1.420453, 11.85217, 1.54291], [2.990452, 4.045922, 0.0], [-0.106518, 7.853848, 0.0], [1.356015, 1.903963, 1.54291], [1.527919, 9.995806, 1.54291], [4.354899, 1.070979, 0.0], [-1.470965, 10.82879, 0.0], [-0.008432, 4.878905, 1.54291], [2.892366, 7.020864, 1.54291]]}, "structure_after_relaxing_A": {"symbols": ["O", "O", "O", "O", "O", "O", "O", "O", "O", "O", "O", "O", "In", "Ga", "Ga", "Al", "Ga", "Ga", "Ga", "Ga"], "cell": [[5.809, 0.0, 0.0], [-2.925066, 11.899769, 0.0], [0.0, 0.0, 3.084163]], "positions": [[0.108369, 1.820526, 0.0], [2.705071, 1.898684, 0.0], [0.097661, 5.990014, 0.0], [2.887297, 6.192791, 0.0], [0.155158, 9.88106, 0.0], [2.656668, 9.942785, 0.0], [4.295977, -0.058725, 1.542082], [1.487696, 3.821811, 1.542082], [4.365185, 3.966412, 1.542082], [-1.253187, 8.006634, 1.542082], [1.317648, 8.125497, 1.542082], [-1.466552, 11.758752, 1.542082], [2.988538, 4.06399, 0.0], [-0.062183, 7.920304, 0.0], [1.283253, 1.776055, 1.542082], [1.506962, 10.015277, 1.542082], [4.30332, 0.946083, 0.0], [-1.503131, 10.758053, 0.0], [0.044103, 4.976214, 1.542082], [2.921489, 7.195474, 1.542082]]}}], "superlattice": {"thicknesses_A": {"β-Al₀.₂₅Ga₁.₇₅O₃": 10.5, "β-Al₀.₂₅In₀.₂₅Ga₁.₅O₃": 10.8}, "atoms_held": [2, 5, 9, 12, 16, 19, 22, 25, 29, 32, 36, 39, 44, 47, 50, 53, 58, 61, 64, 67, 71, 74, 78, 81, 85, 88, 93, 96, 100, 103, 107, 110, 113, 116, 121, 124, 127, 130, 135, 138], "structure_before_relaxing_A": {"symbols": ["O", "O", "O", "O", "O", "O", "O", "O", "O", "O", "O", "O", "O", "O", "O", "O", "O", "O", "O", "O", "O", "O", "O", "O", "O", "O", "O", "O", "O", "O", "O", "O", "O", "O", "O", "O", "O", "O", "O", "O", "O", "O", "Al", "Al", "Al", "Al", "Ga", "Ga", "Ga", "Ga", "Ga", "Ga", "Ga", "Ga", "Ga", "Ga", "Ga", "Ga", "Ga", "Ga", "Ga", "Ga", "Ga", "Ga", "Ga", "Ga", "Ga", "Ga", "Ga", "Ga", "O", "O", "O", "O", "O", "O", "O", "O", "O", "O", "O", "O", "O", "O", "O", "O", "O", "O", "O", "O", "O", "O", "O", "O", "O", "O", "O", "O", "O", "O", "O", "O", "O", "O", "O", "O", "O", "O", "O", "O", "O", "O", "In", "In", "In", "Ga", "Ga", "Ga", "Ga", "Ga", "Ga", "Ga", "Ga", "Al", "Al", "Al", "Ga", "Ga", "Ga", "Ga", "Ga", "Ga", "Ga", "Ga", "Ga", "Ga", "Ga", "Ga", "Ga", "Ga"], "cell": [[5.809, 0.0, 0.0], [-2.925066, 11.899769, 0.0], [0.0, 0.0, 21.32914]], "positions": [[0.160487, 1.993425, 0.0], [0.160487, 1.993425, 3.009877], [0.160487, 1.993425, 6.019754], [0.160487, 1.993425, 9.029631], [2.79136, 2.129432, 3.009877], [2.79136, 2.129432, 6.019754], [2.79136, 2.129432, 9.029631], [0.03143, 5.880489, 0.0], [0.03143, 5.880489, 3.009877], [0.03143, 5.880489, 6.019754], [0.03143, 5.880489, 9.029631], [2.842587, 5.92308, 3.009877], [2.842587, 5.92308, 6.019754], [2.842587, 5.92308, 9.029631], [0.115785, 9.829417, 0.0], [0.115785, 9.829417, 3.009877], [0.115785, 9.829417, 6.019754], [0.115785, 9.829417, 9.029631], [2.735962, 9.956781, 3.009877], [2.735962, 9.956781, 6.019754], [2.735962, 9.956781, 9.029631], [4.311138, 0.058715, 1.504938], [4.311138, 0.058715, 4.514815], [4.311138, 0.058715, 7.524692], [1.615019, 3.909708, 1.504938], [1.615019, 3.909708, 4.514815], [1.615019, 3.909708, 7.524692], [1.615019, 3.909708, 10.534569], [4.132336, 4.01775, 1.504938], [4.132336, 4.01775, 4.514815], [4.132336, 4.01775, 7.524692], [-1.324289, 7.877501, 1.504938], [-1.324289, 7.877501, 4.514815], [-1.324289, 7.877501, 7.524692], [-1.324289, 7.877501, 10.534569], [1.308981, 7.993755, 1.504938], [1.308981, 7.993755, 4.514815], [1.308981, 7.993755, 7.524692], [-1.411767, 11.883042, 1.504938], [-1.411767, 11.883042, 4.514815], [-1.411767, 11.883042, 7.524692], [-1.411767, 11.883042, 10.534569], [2.973799, 4.062206, 0.0], [2.973799, 4.062206, 3.009877], [2.973799, 4.062206, 6.019754], [2.973799, 4.062206, 9.029631], [-0.103024, 7.811971, 3.009877], [-0.103024, 7.811971, 6.019754], [-0.103024, 7.811971, 9.029631], [1.385064, 1.917858, 1.504938], [1.385064, 1.917858, 4.514815], [1.385064, 1.917858, 7.524692], [1.520453, 10.008525, 1.504938], [1.520453, 10.008525, 4.514815], [1.520453, 10.008525, 7.524692], [1.520453, 10.008525, 10.534569], [4.359147, 1.108296, 0.0], [4.359147, 1.108296, 3.009877], [4.359147, 1.108296, 6.019754], [4.359147, 1.108296, 9.029631], [-1.46156, 10.830242, 3.009877], [-1.46156, 10.830242, 6.019754], [-1.46156, 10.830242, 9.029631], [-0.025392, 4.829126, 1.504938], [-0.025392, 4.829126, 4.514815], [-0.025392, 4.829126, 7.524692], [2.881826, 6.976373, 1.504938], [2.881826, 6.976373, 4.514815], [2.881826, 6.976373, 7.524692], [2.881826, 6.976373, 10.534569], [0.108369, 1.820526, 12.076651], [0.108369, 1.820526, 15.160814], [0.108369, 1.820526, 18.244977], [2.705071, 1.898684, 12.076651], [2.705071, 1.898684, 15.160814], [2.705071, 1.898684, 18.244977], [2.705071, 1.898684, -0.0], [0.097661, 5.990014, 12.076651], [0.097661, 5.990014, 15.160814], [0.097661, 5.990014, 18.244977], [2.887297, 6.192791, 12.076651], [2.887297, 6.192791, 15.160814], [2.887297, 6.192791, 18.244977], [2.887297, 6.192791, -0.0], [0.155158, 9.88106, 12.076651], [0.155158, 9.88106, 15.160814], [0.155158, 9.88106, 18.244977], [2.656668, 9.942785, 12.076651], [2.656668, 9.942785, 15.160814], [2.656668, 9.942785, 18.244977], [2.656668, 9.942785, -0.0], [1.370911, 11.841044, 10.53457], [1.370911, 11.841044, 13.618733], [1.370911, 11.841044, 16.702896], [1.370911, 11.841044, 19.787059], [1.487696, 3.821811, 13.618733], [1.487696, 3.821811, 16.702896], [1.487696, 3.821811, 19.787059], [4.365185, 3.966412, 10.53457], [4.365185, 3.966412, 13.618733], [4.365185, 3.966412, 16.702896], [4.365185, 3.966412, 19.787059], [-1.253187, 8.006634, 13.618733], [-1.253187, 8.006634, 16.702896], [-1.253187, 8.006634, 19.787059], [1.317648, 8.125497, 10.53457], [1.317648, 8.125497, 13.618733], [1.317648, 8.125497, 16.702896], [1.317648, 8.125497, 19.787059], [-1.466552, 11.758752, 13.618733], [-1.466552, 11.758752, 16.702896], [-1.466552, 11.758752, 19.787059], [2.988538, 4.06399, 12.076651], [2.988538, 4.06399, 15.160814], [2.988538, 4.06399, 18.244977], [-0.062183, 7.920304, 12.076651], [-0.062183, 7.920304, 15.160814], [-0.062183, 7.920304, 18.244977], [-0.062183, 7.920304, -0.0], [1.283253, 1.776055, 10.53457], [1.283253, 1.776055, 13.618733], [1.283253, 1.776055, 16.702896], [1.283253, 1.776055, 19.787059], [1.506962, 10.015277, 13.618733], [1.506962, 10.015277, 16.702896], [1.506962, 10.015277, 19.787059], [4.30332, 0.946083, 12.076651], [4.30332, 0.946083, 15.160814], [4.30332, 0.946083, 18.244977], [-1.503131, 10.758053, 12.076651], [-1.503131, 10.758053, 15.160814], [-1.503131, 10.758053, 18.244977], [-1.503131, 10.758053, -0.0], [0.044103, 4.976214, 10.53457], [0.044103, 4.976214, 13.618733], [0.044103, 4.976214, 16.702896], [0.044103, 4.976214, 19.787059], [2.921489, 7.195474, 13.618733], [2.921489, 7.195474, 16.702896], [2.921489, 7.195474, 19.787059]]}, "structure_after_relaxing_A": {"symbols": ["O", "O", "O", "O", "O", "O", "O", "O", "O", "O", "O", "O", "O", "O", "O", "O", "O", "O", "O", "O", "O", "O", "O", "O", "O", "O", "O", "O", "O", "O", "O", "O", "O", "O", "O", "O", "O", "O", "O", "O", "O", "O", "Al", "Al", "Al", "Al", "Ga", "Ga", "Ga", "Ga", "Ga", "Ga", "Ga", "Ga", "Ga", "Ga", "Ga", "Ga", "Ga", "Ga", "Ga", "Ga", "Ga", "Ga", "Ga", "Ga", "Ga", "Ga", "Ga", "Ga", "O", "O", "O", "O", "O", "O", "O", "O", "O", "O", "O", "O", "O", "O", "O", "O", "O", "O", "O", "O", "O", "O", "O", "O", "O", "O", "O", "O", "O", "O", "O", "O", "O", "O", "O", "O", "O", "O", "O", "O", "O", "O", "In", "In", "In", "Ga", "Ga", "Ga", "Ga", "Ga", "Ga", "Ga", "Ga", "Al", "Al", "Al", "Ga", "Ga", "Ga", "Ga", "Ga", "Ga", "Ga", "Ga", "Ga", "Ga", "Ga", "Ga", "Ga", "Ga"], "cell": [[5.809, 0.0, 0.0], [-2.925066, 11.899769, 0.0], [0.0, 0.0, 21.32914]], "positions": [[0.154239, 1.902555, -0.025599], [0.166809, 1.973926, 2.994204], [0.160487, 1.993425, 6.019754], [0.164595, 1.918895, 9.031662], [2.791346, 2.124326, 2.998055], [2.79136, 2.129432, 6.019754], [2.783437, 2.101514, 9.022703], [0.060068, 5.942812, 0.007068], [0.031974, 5.889358, 3.009161], [0.03143, 5.880489, 6.019754], [0.057787, 5.9391, 9.004142], [2.836726, 5.931064, 2.998516], [2.842587, 5.92308, 6.019754], [2.850358, 5.949019, 9.057358], [0.130008, 9.845914, -0.071609], [0.116338, 9.826757, 3.001803], [0.115785, 9.829417, 6.019754], [0.121009, 9.838071, 9.028652], [2.731668, 9.960284, 2.99447], [2.735962, 9.956781, 6.019754], [2.730693, 9.93272, 9.051357], [4.302115, 0.042214, 1.489409], [4.311138, 0.058715, 4.514815], [4.310779, 0.051573, 7.521683], [1.60704, 3.90594, 1.494396], [1.615019, 3.909708, 4.514815], [1.61356, 3.910429, 7.518364], [1.562588, 3.866932, 10.408632], [4.129628, 4.041676, 1.526582], [4.132336, 4.01775, 4.514815], [4.135303, 4.028184, 7.493514], [-1.328378, 7.900183, 1.488179], [-1.324289, 7.877501, 4.514815], [-1.33016, 7.89001, 7.521622], [-1.294806, 7.941448, 10.550679], [1.314488, 8.012251, 1.486445], [1.308981, 7.993755, 4.514815], [1.311941, 8.002078, 7.519157], [-1.41889, 11.844851, 1.474124], [-1.411767, 11.883042, 4.514815], [-1.412869, 11.863885, 7.533179], [-1.443052, 11.812937, 10.573002], [2.967096, 4.053986, 0.047518], [2.971915, 4.061697, 3.018516], [2.973799, 4.062206, 6.019754], [2.967088, 4.053494, 8.963698], [-0.105438, 7.824535, 3.004289], [-0.103024, 7.811971, 6.019754], [-0.098639, 7.855419, 9.021229], [1.380346, 1.885147, 1.478172], [1.385064, 1.917858, 4.514815], [1.383185, 1.89421, 7.531025], [1.533858, 10.009764, 1.46651], [1.520453, 10.008525, 4.514815], [1.523488, 10.011494, 7.529586], [1.530284, 10.010485, 10.581749], [4.335286, 1.054473, -0.046105], [4.358642, 1.095439, 2.995408], [4.359147, 1.108296, 6.019754], [4.343501, 1.083914, 9.04113], [-1.46061, 10.826975, 3.003008], [-1.46156, 10.830242, 6.019754], [-1.469614, 10.809429, 9.040184], [-0.025483, 4.851596, 1.494696], [-0.025392, 4.829126, 4.514815], [-0.024584, 4.842334, 7.527092], [2.883446, 6.98016, 1.48553], [2.881826, 6.976373, 4.514815], [2.880629, 6.98028, 7.526922], [2.901355, 7.072634, 10.527726], [0.120587, 1.895456, 12.079664], [0.108369, 1.820526, 15.160814], [0.107964, 1.874595, 18.252145], [2.71947, 1.925444, 12.084529], [2.705071, 1.898684, 15.160814], [2.718119, 1.91757, 18.240064], [2.785028, 2.097048, -0.016163], [0.05051, 5.917224, 12.050714], [0.097661, 5.990014, 15.160814], [0.055483, 5.928102, 18.282049], [2.861741, 6.162675, 12.114629], [2.887297, 6.192791, 15.160814], [2.860134, 6.164262, 18.215924], [2.84401, 5.955499, -0.050991], [0.139016, 9.856596, 12.124795], [0.155158, 9.88106, 15.160814], [0.146831, 9.865205, 18.260161], [2.692741, 9.942185, 12.157923], [2.656668, 9.942785, 15.160814], [2.653109, 9.965365, 18.234677], [2.694357, 9.955006, -0.102384], [1.37758, 11.923346, 10.544453], [1.373865, 11.847497, 13.617147], [1.370911, 11.841044, 16.702896], [1.369584, 11.867558, 19.789298], [1.504506, 3.826771, 13.602735], [1.487696, 3.821811, 16.702896], [1.55679, 3.863137, 19.917053], [4.243509, 3.991847, 10.326336], [4.358965, 3.947776, 13.59887], [4.365185, 3.966412, 16.702896], [4.234783, 4.002055, 20.000022], [-1.249398, 7.981468, 13.621453], [-1.253187, 8.006634, 16.702896], [-1.290521, 7.930607, 19.783076], [1.303741, 8.03307, 10.552873], [1.309465, 8.11175, 13.623858], [1.317648, 8.125497, 16.702896], [1.319571, 8.08224, 19.777381], [-1.45891, 11.788645, 13.635568], [-1.466552, 11.758752, 16.702896], [-1.439396, 11.820905, 19.763941], [3.014097, 4.070928, 12.017798], [2.988538, 4.06399, 15.160814], [3.011864, 4.063874, 18.296583], [-0.079325, 7.868323, 12.073156], [-0.062183, 7.920304, 15.160814], [-0.074681, 7.879371, 18.261671], [-0.094422, 7.861094, -0.016108], [1.339303, 1.844086, 10.557948], [1.294996, 1.807527, 13.630779], [1.283253, 1.776055, 16.702896], [1.330186, 1.844159, 19.777377], [1.497935, 10.008651, 13.63893], [1.506962, 10.015277, 16.702896], [1.49742, 10.006064, 19.755663], [4.330574, 0.988297, 12.102652], [4.30332, 0.946083, 15.160814], [4.320172, 0.954915, 18.240277], [-1.483597, 10.784118, 12.10297], [-1.503131, 10.758053, 15.160814], [-1.499736, 10.767345, 18.250051], [-1.4837, 10.797726, -0.04275], [0.011243, 4.892659, 10.501986], [0.043684, 4.957427, 13.623648], [0.044103, 4.976214, 16.702896], [0.007349, 4.897994, 19.834122], [2.916559, 7.194058, 13.626682], [2.921489, 7.195474, 16.702896], [2.89312, 7.081776, 19.804829]]}}, "run_times": ["r²SCAN relaxation of a strained layer in the DFT code (20 atoms): 64 s on 16 vCPUs (AMD EPYC).", "r²SCAN bands and permittivity of a strained layer in the DFT code (20 atoms): 416 s on 16 vCPUs (AMD EPYC).", "r²SCAN, HSE06, dielectric-dependent hybrid and spin–orbit levels of a strained layer in the DFT code (20 atoms): 196 s on 16 vCPUs (Intel Xeon).", "r²SCAN relaxation of a strained layer in the DFT code (20 atoms): 48 s on 16 vCPUs (AMD EPYC).", "r²SCAN bands and permittivity of a strained layer in the DFT code (20 atoms): 122 s on 16 vCPUs (AMD EPYC).", "r²SCAN, HSE06, dielectric-dependent hybrid and spin–orbit levels of a strained layer in the DFT code (20 atoms): 103 s on 16 vCPUs (AMD EPYC).", "r²SCAN relaxation of the superlattice (140 atoms): 131 s on 16 vCPUs (AMD EPYC)."]}